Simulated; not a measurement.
{"formula": "SbF3", "space_group": "Ama2", "property": "relaxed structure and ground state", "method": {"name": "revPBE", "program": "dft", "in_general": "The crystal is relaxed with density functional theory in a plane-wave PAW code, using revPBE, a GGA functional, with spin. DFT starts from a learned potential's guess (PET-MAD or PET-OMat) where that lies near the starting structure, and from the starting structure too where the guess goes far. A few collinear magnetic orders are tried wherever a moment survives, and the relaxation keeps the starting symmetry unless such an order lowers it. All this is at 0 K, for perfectly ordered crystals, without zero-point energy, spin–orbit coupling, a Hubbard U or long-range dispersion forces."}, "caution": "Some of these results are doubtful; see the notes after them.", "structure": {"cell": {"a": 7.266, "b": 8.875, "c": 5.647}, "sites": [["Sb", "4b", 0.25, 0.2357, 0], ["F", "4b", 0.25, 0.4326, 0.1506], ["F", "8c", 0.0595, 0.3005, 0.7703]], "relaxed_in": "revPBE", "starting_structure": "a measured one from the Crystallography Open Database", "before_relaxation": {"space_group": "Ama2", "cell": {"a": 7.26, "b": 7.46, "c": 4.95}, "sites": [["Sb", "4b", 0.25, 0.2138, 0], ["F", "4b", 0.25, 0.4474, 0.153], ["F", "8c", 0.0685, 0.294, 0.7398]]}}, "values": {"volume_Å3_per_atom": 22.76, "density_g_per_cm3": 3.26, "formation_energy_eV_per_atom": -2.25, "band_gap_eV": 4.76, "least_direct_gap_eV": 4.96, "magnetic_order": "none"}, "measured": ["Measured at an unlisted temperature: a = 7.260 Å, b = 7.460 Å and c = 4.950 Å (Journal of the Chemical Society A: Inorganic, Physical, Theoretical, page 2751, 1970; COD 1527327). The relaxed volume is 35.8% larger. In the measured cell, the relaxed fractional coordinates put every atom within 0.18 Å of its measured place. One Sb atom's 3 nearest F in the measured crystal lie at a mean of 1.92 Å, and in the relaxed one the same atoms lie at a mean of 1.97 Å. Either the calculation or the measurement may be at fault, since published coordinates are often much less sure than the cell."], "notes_on_the_results": {"notes": ["Relaxed SbF₃: space group Ama2, 8 atoms in the primitive cell, 22.76 Å³ per atom, 3.26 g/cm³", "Neighbours: Sb has 5 F (1 at 1.94, 2 at 1.98 and 2 at 2.74 Å) [SbF₃ trigonal pyramid]. F1 has 1 Sb at 1.94 Å. F2 has 2 Sb at 1.98 and 2.74 Å (155° apart).", "The strongest bonds, judged by their lengths, form separate SbF₃ groups, and the shortest contact between those is Sb–F at 2.74 Å.", "Formation energy: −2.250 eV per atom, from rhombohedral Sb (space group R-3m) and F₂ molecules.", "Magnetism: no moments survive from a start with parallel spins.", "Band gap (revPBE): 4.76 eV, indirect, from the zone-boundary point k = (0, 1, 0) to Γ. The least direct gap is 4.96 eV, at the zone-boundary point k = (0, 1, 0). Here k is in the reciprocal axes of the conventional cell."], "on_the_method": {"caveats": ["Its layers, chains or molecules are all but unbound in this functional, so its volume probably depends on where the relaxation stopped."]}}, "run_times": {"this_calculation": ["revPBE single point (8 atoms, 96 k-points, spin-polarised): 9 s on 4 vCPUs (AMD EPYC).", "revPBE relaxation, 3 runs (8 atoms): from 7 s (48 k-points, 2 steps) to 21 s (96 k-points, 13 steps) on 4 vCPUs (AMD EPYC), summing to 41 s.", "revPBE single point with band energies, 2 runs (8 atoms, 48 k-points): 6 s (bands at 8 k-points) and 17 s (bands at 78 k-points) on 4 vCPUs (AMD EPYC).", "Together these used 4.9 vCPU-minutes."]}}